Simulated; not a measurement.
{"formula": "Ir2Cu3", "space_group": "R-3m", "property": "relaxed structure and formation energy", "method": {"name": "r²SCAN", "program": "dft", "known_error": "On alloys and other crystals with few anions or none in our tests, it missed measured formation enthalpies by 0.05 eV per atom and volumes by 1.5% on average. Its competing phases and elements may have used any of our builds. Put on one zero, their energies agreed within 0.13 meV per atom in nine of ten, but about one magnetic run in fifty ended in another state."}, "notes": ["A learned potential took the relaxation's first steps, and DFT finished it. No distortion of lower symmetry was looked for, except any that an order of spins or orbitals brings, so the crystal may be unstable against one.", "The values with spin–orbit coupling rest on a further run, with no atom moved. All the others leave it out.", "The hull is built from a list of measured and predicted phases of these elements, in the same method. Most of those were relaxed by a learned potential and then loosely by DFT, which in a few left the potential's cell as it was.", "In our tests the cohesive energies of 22 transition metals missed by 0.4 eV per atom on average, and a compound carries its elements' errors in proportion.", "The states at the Fermi level are averaged over about 0.1 eV.", "A label such as Cu1 counts that element's sites, in the structure's order.", "The formation energy is relative to fcc Ir and fcc Cu.", "Our list of phases has no other structure of this formula, so none was compared."], "values": {"formation_energy_eV_per_atom": 0.066, "energy_above_hull_meV_per_atom": 66, "cohesive_energy_eV_per_atom": 5.12, "band_gap_eV": 0.0, "states_at_fermi_level_per_eV_per_atom": 0.6, "unenhanced_sommerfeld_coefficient_mJ_per_K2_per_mol_of_atoms": 1.41, "density_g_per_cm3": 14.85, "volume_Å3_per_atom": 12.86, "magnetic_order": "none", "formation_energy_with_spin_orbit_eV_per_atom": 0.062, "band_gap_with_spin_orbit_eV": 0.0, "states_at_fermi_level_with_spin_orbit_per_eV_per_atom": 0.59, "dimensions_of_bonding": 3, "is_polar": false, "nearest_neighbours_Å": {"Cu–Cu": 2.51, "Ir–Cu": 2.64}, "neighbours": {"Ir": "3 Cu at 2.64 Å and 9 Ir (6 at 2.66 and 3 at 2.69 Å) [cuboctahedron]", "Cu1": "12 Cu (6 at 2.51 and 6 at 2.66 Å) [cuboctahedron]", "Cu2": "9 Cu (3 at 2.51 and 6 at 2.66 Å) and 3 Ir at 2.64 Å [cuboctahedron]"}, "lowest_mixture_of_other_formulas": [{"formula": "Cu", "share_of_atoms": 0.6}, {"formula": "Ir", "share_of_atoms": 0.4}], "energy_above_that_mixture_meV_per_atom": 66}, "structure": {"cell": {"a": 2.665, "c": 31.369}, "sites": [["Ir", "6c", 0, 0, 0.2018], ["Cu", "3a", 0, 0, 0], ["Cu", "6c", 0, 0, 0.3965]], "relaxed_in": "r²SCAN", "before_relaxation": {"source": "a calculated one from the Alexandria database", "space_group": "R-3m", "cell": {"a": 2.689, "c": 31.809}, "sites": [["Ir", "6c", 0, 0, 0.2015], ["Cu", "3a", 0, 0, 0], ["Cu", "6c", 0, 0, 0.3969]]}}, "notes_on_the_results": {"notes": ["No lower state came from starting with parallel or opposed spins."]}, "run_times": {"relaxation_and_ground_state": ["The learned potential PET-MAD, first guess at the structure, which DFT may not use (5 atoms): 14 s on 4 vCPUs (AMD EPYC).", "r²SCAN single point, 12 runs: from 4 s (5 atoms, 169 k-points, spin-polarised) to 37 s (10 atoms, 392 k-points, spin-polarised, light settings) on 4 vCPUs, summing to 2.9 min.", "r²SCAN relaxation, 2 runs (5 atoms): 8 s (675 k-points, 6 steps) and 22 s (1,600 k-points, 4 steps) on 4 vCPUs (Intel Xeon).", "r²SCAN single point with band energies (5 atoms, 675 k-points, bands at 315 k-points): 6 s on 4 vCPUs (AMD EPYC 9R05).", "r²SCAN single point with density of states (5 atoms, 289 k-points, 2,312-point k-mesh for the density of states): 7 s on 4 vCPUs (Intel Xeon 6975P-C).", "r²SCAN+SOC single point with density of states (5 atoms, 289 k-points, 2,312-point k-mesh for the density of states): 13 s on 16 vCPUs (AMD EPYC).", "Together these used 19 vCPU-minutes."]}}